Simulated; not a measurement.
{"series": "Interstitials at interface 1, in a stack of amorphous HfO₂ between Ti₃AlC(001) electrodes, by the element", "what_changes": "the element", "about": "These values are gathered from the members' own records, and the series may have further members that aren't given here. A pair of members is compared in the methods that have both. The methods disagree on it if two put it in opposite orders, each by more than any stated margin, and it's otherwise too close to tell if one is within that margin. Signs are counted likewise. A percentage is null where the mean size is within the margin. Agreement between methods doesn't show that they're right.", "quantities": [{"quantity": "the formation energy at the electrode's Fermi level, with atoms from their elements, in eV", "methods_and_checks": ["Plane-wave PAW DFT, with waves that fade out about a cutoff of 510 eV and end at 561, a shifted 2×2×1 k-mesh and 0.2 eV of Gaussian smearing, extrapolated to none. The meta-GGA r²SCAN relaxed all the atoms, and so did the screened hybrid HSE06 for a defect that was put over 3.5 Å into the oxide. The other values, with the meta-GGA LAK's and the GGA PBEsol's, are single points on r²SCAN's structures. Each functional's last run had a search for lower electronic states, and a free spin unless a note says otherwise. A hybrid gives the oxide the widest gap of these, and is the least suited to the metal. Against 10 measured barriers for electrons, in stacks with stoichiometric interfaces, HSE06 was 1.34 eV off on average (42% of their size), mostly too low. That failed our check, as it did no better between like cases than predicting no change. Against 8 measured barriers for electrons, in stacks with oxidised interfaces, HSE06 was 0.80 eV off on average (25% of their size), mostly too low. That failed our check, as it did no better between like cases than predicting no change. A defect's shift of the barrier had the measured sign in 9 of 9 cases in HSE06, as a median over sites, though 7 of those medians were under 0.1 eV. No formation energy or size of a shift was checked. The cell is neutral, so any charge on the defect comes from the electrodes, whose Fermi level sets it. Every value is for this cell's 7.2 × 10¹³ defects per cm², with no correction to a lone defect. Inside the oxide that density favours smaller charges, lowers a positive defect's levels and raises a negative one's. No value has vibrations or temperature."], "members": [{"member": "F, 1.7 Å from the electrode's outer plane at interface 1", "note": "In r²SCAN and PBEsol the oxide's inner atoms hold a little charge at the Fermi level, in the tails of the electrode's states or in states of their own. With a free spin HSE06 makes a false magnet of this electrode (0.10 μB on its average atom), which its values here include. In HSE06, LAK and r²SCAN the spins of far atoms differ from the clean stack's, which adds noise to that energy.", "HSE06": -4.33, "LAK": -4.55, "r²SCAN": -4.49, "PBEsol": -4.16}, {"member": "H, 0.9 Å from the electrode's outer plane at interface 1", "note": "In r²SCAN and PBEsol the oxide's inner atoms hold a little charge at the Fermi level, in the tails of the electrode's states or in states of their own. With a free spin HSE06 makes a false magnet of this electrode (0.10 μB on its average atom), so its values here have no spin.", "HSE06": -0.32, "LAK": -0.35, "r²SCAN": -0.38, "PBEsol": -0.46}, {"member": "N, in the electrode's outer plane at interface 1", "note": "In r²SCAN and PBEsol the oxide's inner atoms hold a little charge at the Fermi level, in the tails of the electrode's states or in states of their own. With a free spin HSE06 makes a false magnet of this electrode (0.10 μB on its average atom), so its values here have no spin.", "HSE06": -2.83, "LAK": -2.73, "r²SCAN": -3.01, "PBEsol": -2.96}, {"member": "O, 1.2 Å from the electrode's outer plane at interface 1", "note": "The barrier's shift is this form's, and not the defect's in general. In r²SCAN another form is 0.07 eV higher, and at this cell's density shifts it by +0.03 eV instead of −0.10. In r²SCAN and PBEsol the oxide's inner atoms hold a little charge at the Fermi level, in the tails of the electrode's states or in states of their own. With a free spin HSE06 makes a false magnet of this electrode (0.10 μB on its average atom), so its values here have no spin. In LAK the spins of far atoms differ from the clean stack's, which adds noise to that energy.", "HSE06": -4.72, "LAK": -4.71, "r²SCAN": -4.92, "PBEsol": -4.75}], "agreement": {"margin": 0.05, "all methods": {"on_each_member's_sign": {"agree": 4, "disagree": 0}, "on_each_pair's_order": {"agree": 6, "disagree": 0}}, "LAK against HSE06": {"on_each_member's_sign": {"agree": 4, "disagree": 0}, "on_each_pair's_order": {"agree": 6, "disagree": 0}, "mean_difference": -0.035, "mean_absolute_difference_as_percent_of_the_mean_size": 3.0, "mean_absolute_difference_in_changes_between_members_as_percent_of_their_mean_size": 6.8}, "r²SCAN against HSE06": {"on_each_member's_sign": {"agree": 4, "disagree": 0}, "on_each_pair's_order": {"agree": 6, "disagree": 0}, "mean_difference": -0.15, "mean_absolute_difference_as_percent_of_the_mean_size": 4.9, "mean_absolute_difference_in_changes_between_members_as_percent_of_their_mean_size": 3.0}, "PBEsol against HSE06": {"on_each_member's_sign": {"agree": 4, "disagree": 0}, "on_each_pair's_order": {"agree": 6, "disagree": 0}, "mean_difference": -0.0325, "mean_absolute_difference_as_percent_of_the_mean_size": 3.9, "mean_absolute_difference_in_changes_between_members_as_percent_of_their_mean_size": 7.0}}}, {"quantity": "the shift of the electron barrier at the nearer interface, in eV", "methods_and_checks": ["Plane-wave PAW DFT, with waves that fade out about a cutoff of 510 eV and end at 561, a shifted 2×2×1 k-mesh and 0.2 eV of Gaussian smearing, extrapolated to none. The meta-GGA r²SCAN relaxed all the atoms, and so did the screened hybrid HSE06 for a defect that was put over 3.5 Å into the oxide. The other values, with the meta-GGA LAK's and the GGA PBEsol's, are single points on r²SCAN's structures. Each functional's last run had a search for lower electronic states, and a free spin unless a note says otherwise. A hybrid gives the oxide the widest gap of these, and is the least suited to the metal. Against 10 measured barriers for electrons, in stacks with stoichiometric interfaces, HSE06 was 1.34 eV off on average (42% of their size), mostly too low. That failed our check, as it did no better between like cases than predicting no change. Against 8 measured barriers for electrons, in stacks with oxidised interfaces, HSE06 was 0.80 eV off on average (25% of their size), mostly too low. That failed our check, as it did no better between like cases than predicting no change. A defect's shift of the barrier had the measured sign in 9 of 9 cases in HSE06, as a median over sites, though 7 of those medians were under 0.1 eV. No formation energy or size of a shift was checked. The cell is neutral, so any charge on the defect comes from the electrodes, whose Fermi level sets it. Every value is for this cell's 7.2 × 10¹³ defects per cm², with no correction to a lone defect. Inside the oxide that density favours smaller charges, lowers a positive defect's levels and raises a negative one's. No value has vibrations or temperature."], "members": [{"member": "F, 1.7 Å from the electrode's outer plane at interface 1", "note": "In r²SCAN and PBEsol the oxide's inner atoms hold a little charge at the Fermi level, in the tails of the electrode's states or in states of their own. With a free spin HSE06 makes a false magnet of this electrode (0.10 μB on its average atom), which its values here include. In HSE06, LAK and r²SCAN the spins of far atoms differ from the clean stack's, which adds noise to that energy.", "HSE06": -0.02, "LAK": -0.01, "r²SCAN": -0.01, "PBEsol": -0.01}, {"member": "H, 0.9 Å from the electrode's outer plane at interface 1", "note": "In r²SCAN and PBEsol the oxide's inner atoms hold a little charge at the Fermi level, in the tails of the electrode's states or in states of their own. With a free spin HSE06 makes a false magnet of this electrode (0.10 μB on its average atom), so its values here have no spin.", "HSE06": 0.04, "LAK": 0.05, "r²SCAN": 0.04, "PBEsol": 0.03}, {"member": "N, in the electrode's outer plane at interface 1", "note": "In r²SCAN and PBEsol the oxide's inner atoms hold a little charge at the Fermi level, in the tails of the electrode's states or in states of their own. With a free spin HSE06 makes a false magnet of this electrode (0.10 μB on its average atom), so its values here have no spin.", "HSE06": 0.03, "LAK": 0.03, "r²SCAN": 0.03, "PBEsol": 0.03}, {"member": "O, 1.2 Å from the electrode's outer plane at interface 1", "note": "The barrier's shift is this form's, and not the defect's in general. In r²SCAN another form is 0.07 eV higher, and at this cell's density shifts it by +0.03 eV instead of −0.10. In r²SCAN and PBEsol the oxide's inner atoms hold a little charge at the Fermi level, in the tails of the electrode's states or in states of their own. With a free spin HSE06 makes a false magnet of this electrode (0.10 μB on its average atom), so its values here have no spin. In LAK the spins of far atoms differ from the clean stack's, which adds noise to that energy.", "HSE06": -0.11, "LAK": -0.12, "r²SCAN": -0.1, "PBEsol": -0.08}], "agreement": {"margin": 0.02, "all methods": {"on_each_member's_sign": {"agree": 3, "disagree": 0, "too_close_to_tell": 1}, "on_each_pair's_order": {"agree": 5, "disagree": 0, "too_close_to_tell": 1}}, "LAK against HSE06": {"on_each_member's_sign": {"agree": 3, "disagree": 0, "too_close_to_tell": 1}, "on_each_pair's_order": {"agree": 5, "disagree": 0, "too_close_to_tell": 1}, "mean_difference": 0.0025, "mean_absolute_difference_as_percent_of_the_mean_size": 15.0, "mean_absolute_difference_in_changes_between_members_as_percent_of_their_mean_size": 14.0}, "r²SCAN against HSE06": {"on_each_member's_sign": {"agree": 3, "disagree": 0, "too_close_to_tell": 1}, "on_each_pair's_order": {"agree": 5, "disagree": 0, "too_close_to_tell": 1}, "mean_difference": 0.005, "mean_absolute_difference_as_percent_of_the_mean_size": 10.0, "mean_absolute_difference_in_changes_between_members_as_percent_of_their_mean_size": 8.0}, "PBEsol against HSE06": {"on_each_member's_sign": {"agree": 3, "disagree": 0, "too_close_to_tell": 1}, "on_each_pair's_order": {"agree": 5, "disagree": 0, "too_close_to_tell": 1}, "mean_difference": 0.0075, "mean_absolute_difference_as_percent_of_the_mean_size": 25.0, "mean_absolute_difference_in_changes_between_members_as_percent_of_their_mean_size": 26.0}}}]}